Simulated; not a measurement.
{"formula": "Zn2Fe(PO4)2·4H2O", "space_group": "P2_1/c", "property": "refractive index and optical absorption", "method": {"name": "r²SCAN+U by independent particles, moved to HSE06's gap, without excitons, local fields, phonons or spin–orbit coupling", "program": "dft", "known_error": "We have no test on magnets, and in our tests on 54 other crystals with direct gaps over 1.2 eV, it missed the refractive index measured below the gap by 3% on average."}, "notes": ["In a magnet one shift for all transitions is crude, and those within an ion's own shell, which colour many such crystals, are missing.", "The onsets share the error of HSE06's gap. In our tests on 44 magnetic insulators of 3d metals, HSE06 missed the measured gap, mostly an edge of absorption, by 0.7 eV on average, and was usually too wide.", "The remaining notes are on the crystal's structure and ground state.", "In our tests on oxides, the gap in r²SCAN with a U missed measured ones by 0.5 eV on average, and was about as often too wide as too narrow.", "r²SCAN+U can choose the wrong magnetic order, or give one to a crystal that really has none."], "caution": "The crystal's structure or ground state is in some doubt; see the notes after the results.", "values": {"refractive_index_at_long_wavelengths": 1.62, "electronic_permittivity": 2.63, "refractive_index_at_589_nm": 1.63, "refractive_index_at_589_nm_by_polarisation": {"at 49° from c": 1.61, "at 19° from a": 1.64, "along b": 1.65}, "birefringence_at_long_wavelengths": 0.033, "birefringence_at_589_nm": 0.033, "abbe_number": 62, "onset_of_direct_absorption_at_1_per_μm_eV": 6.12, "onset_above_band_gap_eV": 2.45, "onset_of_direct_absorption_at_10_per_μm_eV": 6.76, "direct_absorption_at_589_nm_per_μm": 0, "efficiency_of_an_ideal_solar_cell_0.5_μm_thick_by_direct_absorption_percent": 0.0}, "measured": ["Measured: refractive index 1.597 (phosphophyllite, single crystal, at 589 nm, least principal value).", "Measured: refractive index 1.616 (phosphophyllite, at 589 nm, greatest principal value).", "Measured: refractive index 1.62 (phosphophyllite, at 589 nm, greatest principal value).", "Measured: refractive index 1.595 (phosphophyllite, at 589 nm, least principal value).", "Measured: size of the birefringence 0.021 (phosphophyllite, at 589 nm)."], "structure": {"cell": {"a": 10.266, "b": 5.076, "c": 10.583, "beta": 120.8}, "sites": [["Zn", "4e", 0.5019, 0.1868, 0.1469], ["Fe", "2a", 0, 0, 0], ["H", "4e", 0.0481, 0.2077, 0.2986], ["H", "4e", 0.0593, 0.5444, 0.1632], ["H", "4e", 0.169, 0.6053, 0.9827], ["H", "4e", 0.2401, 0.6277, 0.468], ["P", "4e", 0.3105, 0.2077, 0.3106], ["O", "4e", 0.0164, 0.1872, 0.371], ["O", "4e", 0.1422, 0.2358, 0.1907], ["O", "4e", 0.185, 0.7104, 0.5107], ["O", "4e", 0.3378, 0.1328, 0.9459], ["O", "4e", 0.351, 0.5802, 0.8479], ["O", "4e", 0.4145, 0.1609, 0.759]], "relaxed_in": "r²SCAN+U (U = 2.5 eV on Fe)", "starting_structure": "a calculated one from the Materials Project"}, "ground_state": {"method": "r²SCAN+U", "program": "dft", "energy_above_hull_meV_per_atom": 4, "magnetic_order": "ferromagnetic", "kind_of_order_is_decided_in_this_method": false}, "notes_on_the_results": {"notes": ["Every transition is moved up by 0.63 eV, which makes the least direct gap 3.76 eV, as in HSE06. The band gap in HSE06 is 3.68 eV, and without a phonon or the flip of a spin nothing is absorbed between the two.", "The transition across r²SCAN+U's least direct gap, at Γ, is forbidden or nearly so: its Kane energy 2|p|²/m is under 0.01 eV. The first transition at that point whose mean Kane energy is 1 eV or more lies 2.66 eV higher.", "Direct absorption that is under 1 per μm, but can still matter in a thick piece, begins at the least direct gap of 3.76 eV.", "Some polarisation reaches 1 per μm at 6.03 eV, and at 6.16 eV all of them do, a spread of 0.14 eV. The first polarisation lies at 49° from a and the last at 22° from a, 71° apart.", "The remaining notes are on the crystal's structure and ground state.", "The magnetic order is undecided, since the lowest states are too close to rank with confidence."]}, "run_times": {"this_property": ["HSE06 single point with band energies (50 atoms, 12 k-points, bands at 6 k-points, spin-polarised): 74 s on 16 vCPUs (AMD EPYC).", "r²SCAN+U single point with independent-particle optics (50 atoms, 96 k-points, 48-point k-mesh for the optics, 262 bands, k·p interpolation between the k-points, spin-polarised): 2.2 min on 16 vCPUs (AMD EPYC).", "r²SCAN+U single point with independent-particle optics (50 atoms, 96 k-points, 1 k-point for the optics, 80 empty bands, spin-polarised): 3.5 min on 16 vCPUs (Intel Xeon).", "Together these used 1.8 vCPU-hours."]}}